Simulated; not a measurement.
{"formula": "Ba3GeO", "space_group": "Pnma", "property": "vacancy", "of": {"defect": "Ge vacancy", "charge": 0}, "method": {"name": "r²SCAN+rVV10 supercell, relaxed in a fixed cell", "program": "dft", "known_error": "In 25 pure metals the vacancy's energy was 0.3 eV from the measured one on average and up to 1.1 eV off, and five vacancies other than O's in compounds with a gap were 0.2 to 1.1 eV too low; no alloy or metallic compound was checked, and of magnetic compounds only two oxides, whose O vacancies were 0.3 and 0.9 eV too high."}, "notes": ["It is in a supercell of 60 atoms that repeats every 10.7 Å.", "In the compound the chemical potential of Ge is at most its element's, and wherever it is lower, the vacancy costs less by as much.", "This functional tends to spread electrons that may really be localised, with a distortion and a deep level, and no starting structure was made to localise one.", "Only the neutral defect was calculated, though in a crystal with a gap a charged one may cost less."], "caution": "Some of these results are doubtful; see the notes after them.", "values": {"formation_energy_with_its_atom_put_in_its_element_eV": 2.84, "the_same_with_no_atom_moved_eV": 3.07, "element_as": "Ge (space group Fd-3m)", "change_of_net_moment_muB": 0.0}, "structure": {"cell": {"a": 7.582, "b": 10.701, "c": 7.513}, "sites": [["Ba", "4c", 0.0147, 0.25, 0.0733], ["Ba", "8d", 0.2171, 0.0381, 0.7162], ["Ge", "4c", 0.4706, 0.25, 0.9903], ["O", "4a", 0, 0, 0]], "relaxed_in": "r²SCAN+rVV10", "starting_structure": "a calculated one from the Materials Project"}, "ground_state": {"method": "r²SCAN+rVV10", "program": "dft", "energy_above_hull_meV_per_atom": 0, "magnetic_order": "none"}, "notes_on_the_results": {"notes": ["Relaxing moves the nearest atoms: 8 Ba by between 0.05 Å inwards and 0.15 Å outwards.", "The crystal's gap in r²SCAN+rVV10 is 0.44 eV, and the vacancy leaves 2.0 electrons in the conduction band or near it. Electrons or holes crowd the band of so small a cell, and an estimate of that, 0.41 eV, has been taken off the energy. Even so, the vacancy's energy can lie 0.5 eV from a lone one's.", "A learned potential (PET-OMat) gave DFT its first guess, and found no other low minimum by pushing the atoms around this vacancy.", "The remaining notes are on the crystal's structure and ground state.", "In r²SCAN+rVV10, a gap as narrow as this crystal's is often half the real one, or less."]}, "run_times": {"this_property": ["The learned potential PET-OMat, relaxations of a supercell with a vacancy (59 atoms, 1 defect position): 29 s on 16 vCPUs (AMD EPYC).", "r²SCAN+rVV10 relaxation in a fixed cell, 3 runs (9 k-points): from 3.8 min (59 atoms, 5 steps) to 28 min (59 atoms, spin-polarised, 6 steps) on 16 vCPUs, summing to 43 min.", "r²SCAN+rVV10 single point, 5 runs: from 52 s (20 atoms, 72 k-points) to 17 min (59 atoms, 9 k-points, spin-polarised) on 16 vCPUs, summing to 29 min.", "r²SCAN+rVV10 single point (20 atoms, 3×3×3 k-mesh): 32 s on 4 vCPUs (Intel Xeon).", "Together these used 19 vCPU-hours.", "Its runs, timed or not, include those on the perfect crystal, but not any shared ones behind its element's energy."]}}